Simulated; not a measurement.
{"material": "amorphous Hf₆₈Zr₁₇Al₁₀Si₅ oxynitride with 50% N", "nominal_atomic_percent": {"Al": 3.91, "Hf": 26.56, "N": 30.47, "O": 30.47, "Si": 1.95, "Zr": 6.64}, "how_its_cells_were_made": "The learned potential PET-MAD-S 1.6 cooled 6 melts of about 103 atoms (starting temperature 4200 to 4500 K) at 92 to 99 K/ps, with its pressure corrected to DFT's, to 45% of their starting temperature, and then to 300 K in a few ps. VASP, in r²SCAN+rVV10 without spin, then relaxed each glass's atoms and volume at 0 K. Springs kept the hot anions from pairing. So fast a quench leaves more disorder than a real glass has, and the composition may really crystallise or unmix.", "cells": 6, "density": {"method": "The volume that VASP's r²SCAN+rVV10 gave after the learned potential's quench.", "known_error": "It was 4% from the measured density (root mean square) in 45 oxide glasses and dense films.", "g_per_cm3": 8.45}, "thermal_conductivity": {"method": "Calculated by the harmonic theory of Allen and Feldman, in r²SCAN+rVV10 without spin, by our plane-wave PAW DFT code. That relaxed each cell's atoms again at its volume, to 0.003 eV/Å, and found its force constants by perturbation theory, at 500 eV and Γ. They were interpolated to 4×4×4 wavevectors, with the long-ranged forces of the Born charges. A mode's diffusivity sums its couplings to the others by the heat flux, and we gave that sum's delta function a Gaussian's standard deviation of 1.1 to 1.2 meV, which is four spacings of the lower half of the modes. The modes have Bose–Einstein statistics, and the structure is frozen at every temperature. Anharmonicity, the long free paths of sound waves, any electrons' heat and a film's interfaces are left out.", "known_error": "It usually reads low, and it failed its check on films. For about 55 bulk oxide glasses at room temperature, it gave a median 0.8 of the measured value, and 0.65 to 1.1 for eight in ten. About a quarter of those were measured as diffusivities, which we multiplied by our own heat capacities. For 19 oxide and nitride films the median was 0.8 too, but that range was 0.5 to 1.6, and it predicted the changes between one laboratory's films no better than assuming none. In–Zn and In–Ga–Zn oxides read 0.45 to 0.75, and no oxide of Hf or Zr could be checked. Other temperatures are nearly unchecked, and the cold values can be much lower still, as Si₃N₄'s was at 100 K.", "numerical_tests": "In tests on three to fourteen oxide cells each, other k-points, a higher cutoff or HSE06 moved the value at 300 K by under 2%. Twice the atoms moved Al₂O₃'s by 2%, and SiO₂'s by −1 ± 8%. VASP's force constants, with our own sum, agreed within 3% in two cells.", "cautions": ["Some of these results are doubtful; see the notes after them."], "at_300_k_w_per_m_k": 0.795, "its_standard_error_over_the_cells": 0.009, "by_cell_at_300_k_w_per_m_k": {"1": 0.758, "2": 0.826, "3": 0.791, "4": 0.8, "5": 0.793, "6": 0.803}, "thermal_diffusivity_at_300_k_mm2_per_s": 0.329, "by_temperature_w_per_m_k": {"100 K": 0.386, "150 K": 0.531, "200 K": 0.646, "250 K": 0.732, "300 K": 0.795, "400 K": 0.876, "500 K": 0.922, "600 K": 0.949}, "notes_on_the_results": {"cautions": ["In cell 4, the Bragg reflections are near or over our limit for a glass, so there may be some crystalline order."]}}, "minimum_thermal_conductivity": {"method": "Cahill and Pohl's formula, for comparison, with the speeds of sound from Voigt's averages of VASP's r²SCAN+rVV10 elastic constants. For those a learned potential proposed how the ions follow a strain.", "known_error": "For about 75 oxides and nitrides, the value at 300 K was a median 1.0 times the measured one, and 0.7 to 1.6 for eight in ten. Such cells' Young's moduli average about a fifth under the measured ones, so the speeds are probably a tenth low.", "longitudinal_and_transverse_speeds_km_per_s": [5.16, 2.71], "at_300_k_w_per_m_k": 0.96, "at_high_temperature_w_per_m_k": 1.1}, "thermodynamics": {"method": "Our harmonic sums over the same r²SCAN+rVV10 modes of our DFT code, at constant volume.", "known_error": "They weren't checked against measurements. They leave out anharmonicity, expansion, the glass transition and the configurational entropy.", "heat_capacity_j_per_g_k": {"100 K": 0.119, "150 K": 0.176, "200 K": 0.223, "250 K": 0.259, "300 K": 0.286, "400 K": 0.321, "500 K": 0.342, "600 K": 0.355}, "vibrational_entropy_at_300_k_j_per_k_and_mole_of_atoms": 19.4, "zero_point_energy_mev_per_atom": 71.8}, "vibrations": {"method": "Our sums over the same harmonic r²SCAN+rVV10 modes and Allen–Feldman diffusivities of our DFT code, with the cells pooled. A participation ratio is 1 where all atoms share a mode's energy equally.", "known_error": "They weren't checked against measurements. In four cells of various glasses, VASP's wavenumbers agreed within about 5 cm⁻¹ (root mean square). So small a cell describes the lowest band poorly, and overstates a localised mode's participation ratio.", "columns": ["per cent of the modes", "their mean diffusivity in mm²/s", "per cent of the conductivity at 300 K", "their mean participation ratio at Γ", "per cent of the infrared intensity at Γ, by the Born charges of every cell"], "by_wavenumber_per_cm": {"0 to 100": [9.4, 0.532, 20.4, 0.21, 0.9], "100 to 200": [19.3, 0.362, 27.6, 0.26, 3.4], "200 to 300": [13.5, 0.24, 11.9, 0.3, 12.9], "300 to 400": [12.0, 0.283, 11.0, 0.3, 23.4], "400 to 500": [13.8, 0.324, 12.7, 0.32, 22.6], "500 to 600": [11.9, 0.294, 8.4, 0.29, 17.9], "600 to 700": [8.1, 0.298, 4.7, 0.27, 7.9], "700 to 800": [7.1, 0.224, 2.5, 0.18, 5.0], "800 to 900": [3.7, 0.124, 0.6, 0.09, 3.8], "900 to 1000": [1.1, 0.072, 0.1, 0.04, 1.6], "1000 to 1100": [0.2, 0.033, 0.0, 0.02, 0.5]}}, "dielectric_response": {"method": "Perturbation theory in r²SCAN+rVV10 by our DFT code, on a shifted 2×2×2 mesh, with the ions' part from the harmonic modes at Γ. One soft mode can dominate that part in a cell, so these are medians over every cell.", "known_error": "These weren't themselves checked against measurements. In 356 oxide cells both constants were a median 2% above those of a method in VASP, whose static constant erred by about 25% against measured oxides. That one was 1.6 to 1.8 times too high for five of nine films with much La or Zr, and only 0.4 to 0.6 of the four highest measured constants, those of Nb₂O₅, SrTa₂O₆, LaLuO₃ and a bismuth borate.", "electronic_dielectric_constant": 5.79, "static_dielectric_constant": 23.5, "mean_born_charges_e": {"Al": 2.99, "Hf": 4.8, "N": -3.24, "O": -2.63, "Si": 3.53, "Zr": 5.01}}, "run_times": ["r²SCAN+rVV10 relaxation, perturbation theory with a field and Allen–Feldman sums in our DFT code, 6 runs (97 to 105 atoms): 700 to 1,045 s each on 16 vCPUs (AMD EPYC, Intel Xeon)."]}